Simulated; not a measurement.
{"formula": "BaRuIn4", "space_group": "Pmma", "property": "optical response and colour of a metal", "method": {"name": "r²SCAN", "program": "dft", "known_error": "In our tests on 21 metals, its reflectance near 633 nm missed the measured one by 4 percentage points in the median, but by 19 to 28 in copper, TiN and AuAl₂, and in an earlier test by 38 in VN."}, "notes": ["The spectrum is that of independent particles, without local fields or spin–orbit coupling. The free electrons' damping isn't calculated, but taken as 0.1 eV. The transitions between bands are smeared by 0.1 eV, and their lifetimes, which would smooth peaks and dips, are left out.", "A reflectance is a flat surface's at normal incidence, and the colour is that of its mirror reflection in daylight. They and ε are means over polarisations. The film is free-standing and has that mean ε, and the sunlight is AM1.5G. The sphere is far smaller than the wavelength, and a value for a range is a mean over photon energy.", "The lowest plasmon is taken as the first energy at which ε₁ rises through zero with an ε₂ under 2, or under 5 if that zero is sharp. The strongest peak of energy loss can lie far higher. Over 8 eV ε₁ often grazes zero, so the plasmon can be many eV wide, and another zero could have counted. Its energy hasn't been tested against measurement."], "structure": {"cell": {"a": 8.655, "b": 4.433, "c": 8.085}, "sites": [["Ba", "2e", 0.25, 0, 0.3905], ["Ru", "2e", 0.25, 0, 0.819], ["In", "2a", 0, 0, 0], ["In", "2f", 0.25, 0.5, 0.0519], ["In", "4j", 0.0724, 0.5, 0.7072]], "relaxed_in": "r²SCAN", "starting_structure": "a calculated one from the Open Quantum Materials Database"}, "values": {"unscreened_plasma_energy_of_free_electrons_eV": 3.43, "least_unscreened_plasma_energy_over_polarisations_eV": 2.63, "polarisation_of_plasmon_and_onset": "along b", "lowest_plasmon_eV": 11.54, "interband_onset_eV": null, "reflectance_percent": {"450 nm": 51, "550 nm": 54, "633 nm": 55, "650 nm": 54}, "permittivity_at_633_nm": {"ε1": 0.55, "ε2": 22}, "interband_ε2": {"0.5 eV": 34, "0.75 eV": 25, "1 eV": 20, "1.25 eV": 22, "1.5 eV": 25, "2 eV": 22, "3 eV": 13, "5 eV": 7.2}, "colour_CIELAB": {"L*": 78, "a*": 0, "b*": 3, "C*": 3}, "sunlight_absorbed_by_an_opaque_piece_percent": 45, "daylight_through_a_10_nm_film_percent": 24, "width_of_hyperbolic_range_eV": 0.0, "absorption_of_a_small_sphere_in_water_um2_per_um3": {"400 to 700 nm": 16, "700 to 1350 nm": 5.3}, "mean_interband_ε2_from_800_to_2500_nm": 24}, "ground_state": {"method": "r²SCAN", "program": "dft", "energy_above_hull_meV_per_atom": 81, "magnetic_order": "none"}, "notes_on_the_results": {"notes": ["The free electrons' plasma energy is 3.43 eV (3.2 along a, 4.3 along b and 2.6 along c). The plasmon is given for light polarised along b, where the crystal conducts best. That polarisation's ε₁ first rises through zero at 1.41 eV, but with an ε₂ of 17 that is too damped to count as a plasmon. The lowest zero that is sharp, or has little loss, is the plasmon at 11.54 eV.", "Up to 8 eV, the mean ε₂ of the transitions between bands has a local peak of 26 at 1.6 eV. For light polarised along b, the ε₂ of the transitions between bands is already over 1 at 0.3 eV, the lowest energy that is looked at, so no onset is given. A clear window, in which it stays under 1 just above the plasmon, is looked for only where the plasmon lies under 5 eV.", "At 633 nm, by axis, ε is 1.9 + 24i along a, 3.0 + 18i along b and −3.3 + 24i along c. Depending on the polarisation, it reflects 56% along a, 49% along b and 59% along c, a contrast of 10 points.", "The absorption of a small sphere of it in water has no strong, clear peak between 0.5 and 5 eV, but rises to 74 μm² per μm³ by 5 eV. The sphere's plasmon needs ε₁ near −3.5 and a small ε₂.", "From 0.58 eV to 1.41 eV, ε₁ is negative for one polarisation and positive for another, and that is the widest of several such stretches. But to count as hyperbolic it has to be larger in size than ε₂ in both, and no such range is 0.05 eV wide. Within that stretch it comes nearest at 0.84 eV, where ε is −5.8 + 26i along a, −12 + 26i along b and 9.8 + 22i along c."]}, "run_times": {"this_property": ["r²SCAN single point with independent-particle optics (12 atoms, 192 k-points, 96-point k-mesh for the optics, 186 bands, k·p interpolation between the k-points): 2.2 min on 4 vCPUs (AMD EPYC)."]}}